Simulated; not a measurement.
{"formula": "PdZnIn", "space_group": "I4/mmm", "property": "relaxed structure and formation energy", "method": {"name": "r²SCAN", "program": "dft", "known_error": "On alloys and other crystals with few anions or none in our tests, it missed measured formation enthalpies by 0.05 eV per atom and volumes by 1.5% on average. Its competing phases and elements may have used any of our builds. Put on one zero, their energies agreed within 0.13 meV per atom in nine of ten, but about one magnetic run in fifty ended in another state."}, "notes": ["A learned potential took the relaxation's first steps, and DFT finished it. No distortion of lower symmetry was looked for, except any that an order of spins or orbitals brings, so the crystal may be unstable against one.", "The hull is built from a list of measured and predicted phases of these elements, in the same method. Most of those were relaxed by a learned potential and then loosely by DFT, which in a few left the potential's cell as it was.", "In our tests the cohesive energies of 22 transition metals missed by 0.4 eV per atom on average, and a compound carries its elements' errors in proportion.", "The states at the Fermi level are averaged over about 0.1 eV.", "The formation energy is relative to fcc Pd (ferromagnetic in r²SCAN, unlike the real metal; the moments lower that metal by about 10 meV per Pd atom), hcp Zn and tetragonal In."], "structure": {"cell": {"a": 3.159, "c": 21.071}, "sites": [["Pd", "4e", 0, 0, 0.1497], ["Zn", "4e", 0, 0, 0.2838], ["In", "4e", 0, 0, 0.432]], "relaxed_in": "r²SCAN", "before_relaxation": {"source": "a calculated one from the Alexandria database", "space_group": "I4/mmm", "cell": {"a": 3.227, "c": 20.94}, "sites": [["Pd", "4e", 0, 0, 0.1497], ["Zn", "4e", 0, 0, 0.2841], ["In", "4e", 0, 0, 0.4316]]}}, "values": {"formation_energy_eV_per_atom": -0.405, "energy_above_hull_meV_per_atom": 70, "cohesive_energy_eV_per_atom": 3.06, "band_gap_eV": 0.0, "states_at_fermi_level_per_eV_per_atom": 0.34, "unenhanced_sommerfeld_coefficient_mJ_per_K2_per_mol_of_atoms": 0.8, "density_g_per_cm3": 9.05, "volume_Å3_per_atom": 17.53, "magnetic_order": "none", "dimensions_of_bonding": 3, "is_polar": false, "nearest_neighbours_Å": {"Pd–Zn": 2.64, "Pd–In": 2.82}, "neighbours": {"Pd": "5 Zn (4 at 2.64 and 1 at 2.82 Å), 4 In at 2.82 Å and 4 Pd at 3.16 Å", "Zn": "5 Pd (4 at 2.64 and 1 at 2.82 Å), 4 Zn at 2.65 Å and 1 In at 3.12 Å", "In": "4 Pd at 2.82 Å, 5 In (1 at 2.86 and 4 at 3.16 Å) and 1 Zn at 3.12 Å"}, "lowest_mixture_of_other_formulas": [{"formula": "Pd2In3", "space_group": "P-3m1", "share_of_atoms": 0.556, "formation_energy_eV_per_atom": -0.556, "structure_is_from": "the Materials Project"}, {"formula": "PdZn3", "space_group": "I4/mmm", "share_of_atoms": 0.444, "formation_energy_eV_per_atom": -0.376, "structure_is_from": "the Materials Project"}], "energy_above_that_mixture_meV_per_atom": 70}, "notes_on_the_results": {"notes": ["Another structure of this formula, one from Alexandria in space group Cmcm, lies 42 meV per atom below the crystal. That structure has a formation energy of −0.448 eV per atom and 17.3 Å³ per atom, and is listed with 6 atoms in its primitive cell. On its own mesh of k-points, that structure's gap is zero in r²SCAN.", "No lower state came from starting with parallel spins."]}, "run_times": {"relaxation_and_ground_state": ["The learned potential PET-MAD, first guess at the structure, which DFT may not use (6 atoms): 12 s on 4 vCPUs (AMD EPYC).", "r²SCAN single point, 5 runs (6 atoms): from 10 s (288 k-points, light settings) to 18 s (1,024 k-points) on 4 vCPUs (Intel Xeon), summing to 69 s.", "r²SCAN relaxation (6 atoms, 400 k-points, 5 steps): 14 s on 4 vCPUs (Intel Xeon).", "r²SCAN relaxation (6 atoms, 1,024 k-points, 4 steps): 19 s on 16 vCPUs (Intel Xeon).", "r²SCAN single point with band energies (6 atoms, 484 k-points, bands at 198 k-points): 19 s on 4 vCPUs (Intel Xeon).", "Together these used 13 vCPU-minutes."]}}